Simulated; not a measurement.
{"formula": "Ba2CuRuO6", "space_group": "I4/mmm", "property": "altermagnetism and spin splitting", "method": {"name": "r²SCAN+U (U = 3 eV on Cu)", "program": "dft", "known_error": "Its classing of a given order agreed with a second analysis for all 137 antiferromagnets in our tests, so it is as sure as the calculated order and structure."}, "notes": ["These values belong to the calculated collinear order, which may well not be the real one, and another order would have others.", "In the calculated order, spins are parallel out to 3.91 Å, and opposed in all of the Cu–Ru pairs at 4.29 Å and in none of the Cu–Cu pairs at 5.54 Å. The real crystal's pattern can be another.", "The remaining notes are on the crystal's structure and ground state.", "r²SCAN+U can choose the wrong magnetic order, or give one to a crystal that really has none."], "caution": "The crystal's structure or ground state is in some doubt; see the notes after the results.", "values": {"is_altermagnet": false, "largest_spin_moment_within_a_sphere_μB": 1.06}, "structure": {"cell": {"a": 5.536, "c": 8.583}, "sites": [["Ba", "4d", 0, 0.5, 0.25], ["Cu", "2a", 0, 0, 0], ["Ru", "2b", 0, 0, 0.5], ["O", "4e", 0, 0, 0.2779], ["O", "8h", 0.2531, 0.2531, 0]], "relaxed_in": "r²SCAN+U (U = 3 eV on Cu)", "starting_structure": "a calculated one from the Alexandria database"}, "ground_state": {"method": "r²SCAN+U", "program": "dft", "energy_above_hull_meV_per_atom": 27, "magnetic_order": "antiferromagnetic", "kind_of_order_is_decided_in_this_method": false}, "notes_on_the_results": {"notes": ["It isn't an altermagnet, since a translation takes one spin's atoms to the other's, which makes the two spins' bands the same at every k-point. None of the orders that were searched is one.", "The remaining notes are on the crystal's structure and ground state.", "The crystal's relaxation began in space group I4mm with 10 atoms in the primitive cell, and ended within 0.03 Å of the higher symmetry of space group I4/mmm.", "The magnetic order is undecided, since the lowest states are too close to rank with confidence.", "The Cu and Ru ions lie on a symmetry axis and, by a rough count from the net moment, may have their d level partly filled. Uniform strains that split it led to no clearly lower state, but no run started from a Jahn–Teller distortion that alternates from ion to ion. So r²SCAN+U could have missed a gap that needs such a distortion, or an order of the orbitals or charges.", "The crystal comes out as a metal with its U, which suits insulators: a U favours moments, and an order of charges or orbitals that would open a gap can be missed.", "The ground state leaves out spin–orbit coupling, which is strong on Ru, and can change or remove the moments, and with them the order and any gap."]}}